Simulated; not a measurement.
{"formula": "La3RuSn2", "space_group": "Pnma", "property": "relaxed structure and formation energy", "method": {"name": "r²SCAN", "program": "dft", "known_error": "On alloys and other crystals with few anions or none in our tests, it missed measured formation enthalpies by 0.05 eV per atom and volumes by 1.5% on average. Its competing phases and elements may have used any of our builds. Put on one zero, their energies agreed within 0.13 meV per atom in nine of ten, but about one magnetic run in fifty ended in another state."}, "notes": ["The values with spin–orbit coupling rest on a further run, with no atom moved. All the others leave it out.", "The hull is built from a list of measured and predicted phases of these elements, in the same method. Most of those were relaxed by a learned potential and then loosely by DFT, which in a few left the potential's cell as it was.", "In our tests the cohesive energies of 22 transition metals missed by 0.4 eV per atom on average, and a compound carries its elements' errors in proportion.", "The states at the Fermi level are averaged over about 0.1 eV.", "A label such as La1 counts that element's sites, in the structure's order.", "The formation energy is relative to double hcp La, hcp Ru and grey Sn.", "Our list of phases has no other structure of this formula, so none was compared.", "r²SCAN puts grey tin, the reference for Sn, about 0.1 eV per atom too far below white tin, the metal (against the real difference in Mehl et al., arXiv:2010.07168). So a metal's formation energy can be about 0.1 eV too high for each Sn atom, as our fit to measured intermetallics also finds, with a wide scatter. That changes its energy above the hull only where elemental Sn is a competing phase."], "values": {"formation_energy_eV_per_atom": -0.73, "energy_above_hull_meV_per_atom": 27, "cohesive_energy_eV_per_atom": 4.83, "band_gap_eV": 0.0, "states_at_fermi_level_per_eV_per_atom": 0.69, "unenhanced_sommerfeld_coefficient_mJ_per_K2_per_mol_of_atoms": 1.63, "density_g_per_cm3": 6.91, "volume_Å3_per_atom": 30.23, "magnetic_order": "none", "formation_energy_with_spin_orbit_eV_per_atom": -0.733, "band_gap_with_spin_orbit_eV": 0.0, "states_at_fermi_level_with_spin_orbit_per_eV_per_atom": 0.69, "dimensions_of_bonding": 3, "is_polar": false, "nearest_neighbours_Å": {"Ru–Sn": 2.75, "La–Ru": 2.87, "La–Sn": 3.21}, "neighbours": {"La1": "5 Sn (2 at 3.21, 2 at 3.32 and 1 at 3.50 Å), 1 Ru at 3.25 Å and 2 La at 4.04 Å", "La2": "2 Ru at 2.87 Å (99° apart), 5 Sn (1 at 3.32, 3 at 3.47 and 1 at 3.85 Å) and 3 La (1 at 3.67 and 2 at 4.04 Å)", "La3": "3 Ru (2 at 3.08 and 1 at 3.55 Å), 5 Sn (1 at 3.26, 2 at 3.31 and 2 at 3.40 Å) and 3 La (1 at 3.67 and 2 at 3.91 Å)", "Ru": "3 Sn (1 at 2.75 and 2 at 2.90 Å) and 6 La at 2.87 to 3.55 Å", "Sn1": "1 Ru at 2.75 Å and 7 La at 3.32 to 3.50 Å [1 more La at 3.85 Å]", "Sn2": "2 Ru at 2.90 Å (98° apart) and 7 La at 3.21 to 3.47 Å"}, "lowest_mixture_of_other_formulas": [{"formula": "La4Sn3", "space_group": "I-43d", "share_of_atoms": 0.7, "formation_energy_eV_per_atom": -0.931, "structure_is_by_analogy": true}, {"formula": "La3RuSn", "space_group": "Pnma", "share_of_atoms": 0.167, "formation_energy_eV_per_atom": -0.632, "structure_is_by_analogy": true}, {"formula": "Ru", "share_of_atoms": 0.133}], "energy_above_that_mixture_meV_per_atom": 27}, "structure": {"cell": {"a": 13.079, "b": 4.372, "c": 12.686}, "sites": [["La", "4c", 0.0499, 0.25, 0.1311], ["La", "4c", 0.2411, 0.25, 0.7901], ["La", "4c", 0.3822, 0.25, 0.0403], ["Ru", "4c", 0.1395, 0.25, 0.3704], ["Sn", "4c", 0.3117, 0.25, 0.4952], ["Sn", "4c", 0.4942, 0.25, 0.8108]], "relaxed_in": "r²SCAN", "before_relaxation": {"source": "a calculated one from the Alexandria database", "space_group": "Pnma", "cell": {"a": 13.076, "b": 4.353, "c": 12.703}, "sites": [["La", "4c", 0.0489, 0.25, 0.1297], ["La", "4c", 0.2412, 0.25, 0.7883], ["La", "4c", 0.3828, 0.25, 0.0404], ["Ru", "4c", 0.1377, 0.25, 0.371], ["Sn", "4c", 0.3119, 0.25, 0.495], ["Sn", "4c", 0.495, 0.25, 0.8097]]}}, "notes_on_the_results": {"notes": ["DFT reaches this structure both by itself and after a learned potential has taken the relaxation's first steps. No distortion of lower symmetry was looked for, except any that an order of spins or orbitals brings, so the crystal may be unstable against one.", "No lower state came from starting with parallel or opposed spins."]}, "run_times": {"relaxation_and_ground_state": ["The learned potential PET-MAD, first guess at the structure, which DFT may not use (24 atoms): 23 s on 4 vCPUs (AMD EPYC).", "r²SCAN single point, 7 runs (24 atoms): from 34 s (12 k-points, spin-polarised) to 3.6 min (60 k-points, spin-polarised, light settings) on 4 vCPUs, summing to 9.8 min.", "r²SCAN single point, 6 runs (spin-polarised, light settings): from 17 s to 1.8 min (both of those: 24 atoms, 60 k-points) on 16 vCPUs, summing to 5.4 min.", "r²SCAN relaxation (24 atoms, 48 k-points, 6 steps): 30 s on 16 vCPUs (AMD EPYC).", "r²SCAN relaxation (24 atoms, 24 k-points, 5 steps): 67 s on 4 vCPUs (Intel Xeon 6975P-C).", "r²SCAN single point with band energies (24 atoms, 81 k-points, bands at 81 k-points): 2.5 min on 4 vCPUs (Intel Xeon 6975P-C).", "r²SCAN single point with density of states (24 atoms, 32 k-points, 256-point k-mesh for the density of states): 75 s on 4 vCPUs (AMD EPYC 9R45).", "r²SCAN+SOC single point with density of states (24 atoms, 32 k-points, 256-point k-mesh for the density of states): 8 s on one H100 GPU.", "Together these used 2.6 vCPU-hours and 8 s of an H100."]}}